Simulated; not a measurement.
{"formula": "La2MgPt4Si3", "space_group": "P-4m2", "property": "surface energy and work function", "of": {"face": "(0 0 1)", "terminations": ["Pt, with La at 1.16 Å beneath it as cut", "MgSi, with Pt at 1.40 Å beneath it as cut"]}, "method": {"name": "r²SCAN on a slab", "program": "dft", "known_error": "In our r²SCAN tests, work functions were 0.2 eV too low on average and up to 0.7 (37 faces of 16 crystals), and five elements' mean surface energies within 21% of measurement; compounds' are untested."}, "notes": ["The surface stress is rough: in our test on one face of a metal, it went from 0.8 to 1.9 N/m with the mesh and the thickness.", "The cut breaks 10.8 La–Mg (3.35 Å), 10.8 La–Si (3.35 Å), 10.8 Mg–Pt (2.57 Å) and 10.8 Pt–Si (2.57 Å) bonds per nm², for the two new faces together.", "The slab's two sides differ, so its energy and stress are their means, and any pair of numbers is in the order of the terminations.", "The slab is bare and stoichiometric. A learned potential (PET-OMat) chose its cut and starting positions, from which r²SCAN relaxed it, with its middle held. A reconstruction may have been missed, and no other thickness was tried.", "The values leave out spin–orbit coupling."], "structure": {"cell": {"a": 4.303, "c": 10.158}, "sites": [["La", "2g", 0, 0.5, 0.2522], ["Mg", "1a", 0, 0, 0], ["Pt", "1c", 0.5, 0.5, 0.5], ["Pt", "1d", 0, 0, 0.5], ["Pt", "2g", 0, 0.5, 0.8625], ["Si", "1b", 0.5, 0.5, 0], ["Si", "2g", 0, 0.5, 0.6242]], "relaxed_in": "r²SCAN", "starting_structure": "a calculated one from the Alexandria database", "slab": {"atoms": 20, "thickness_A": 20.3, "surface_cell": {"a": 4.3, "b": 4.3, "gamma": 90.0}}}, "values": {"mean_surface_energy_J_per_m2": 1.39, "work_function_eV": [3.88, 3.12], "mean_tensile_surface_stress_averaged_over_directions_N_per_m": 1.7, "outer_atoms_move_out_from_slab_middle_A": [{"Pt": -0.23}, {"Mg": 0.16, "Si": -0.28}]}, "ground_state": {"method": "r²SCAN", "program": "dft", "energy_above_hull_meV_per_atom": 14, "magnetic_order": "none"}, "notes_on_the_results": {"notes": ["Another cut of this face gives 1.34 J/m², as the mean of its two sides."]}, "run_times": {"this_property": ["The learned potential PET-OMat, first guess at the structure, which DFT may not use (10 atoms): 7 s on 4 vCPUs (AMD EPYC).", "The learned potential PET-OMat, screening and relaxations of candidate slabs, 3 runs (at most 112 atoms): from 27 s (1 face) to 4.8 min (13 faces) on 16 vCPUs, summing to 6.4 min.", "r²SCAN relaxation in a fixed cell, 4 runs (cell with vacuum): from 20 s (20 atoms, 81 k-points, 4 steps) to 2.9 min (30 atoms, 36 k-points, 6 steps) on 16 vCPUs, summing to 6.4 min.", "r²SCAN single point, 8 runs: from 12 s (10 atoms, 1,183 k-points) to 68 s (40 atoms, 45 k-points, cell with vacuum) on 16 vCPUs (AMD EPYC), summing to 6.0 min.", "Together these used 5.0 vCPU-hours.", "These runs were for 4 cuts of its faces together."]}}